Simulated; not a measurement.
{"formula": "Mn3OF5", "space_group": "P1", "property": "orbital make-up of the electronic states", "method": {"name": "r²SCAN+U (U = 1.7 eV on Mn), with Löwdin's projections of the states", "program": "our DFT code", "known_error": "In our tests on eleven compounds of Cr to Ni, VASP's U, which acts on other orbitals than our DFT code's, gave the d states 1 to 9 points more of the valence edge, in one made the lowest empty state another band's, and moved the d states' centre up by up to 0.4 eV and the anion's p down by up to 0.6 in the five where those were compared, while another choice of orbitals often changes a share by 10 to 60% of itself."}, "notes": ["Our DFT code projects the states on free atoms' orbitals, made orthogonal by Löwdin's method, and our own script averages over energy, so counts and shares are approximate.", "A shell's centre is the mean energy of the middle 80% of its filled states, over all its element's atoms, and its marks are the means around their 10% and 90% points. Its count includes its share of the bonds, so a formally empty shell has one too.", "What a shell has below the lowest energy that is counted, as in the 2s bands of N, O and F, is left out, so its count can be short.", "Energies are from the valence-band top, and states are counted down to −12 eV. A shell may have gaps between its marks, so its centre is a mean and needn't be a level. Weight in a distant band can pull a mark far out, and the centre too.", "The U lowers the filled states of the shell that it acts on and raises the empty ones, so these figures depend on its size.", "The shares of the highest filled and the lowest empty state are means over any states that are degenerate with them. Those within 0.3 eV can differ, since a flatter band nearby can outweigh that state.", "The rest of the states lies in shells that aren't named, such as most elements' outer s, or in no orbital, as between the atoms. Most metals' empty p shells aren't projected on, so their neighbours' counts and shares take in part of that weight.", "The remaining notes are on the crystal's structure and ground state.", "In our tests on five chlorides and bromides, the gap in r²SCAN with a U was up to 1.5 eV too narrow. We have tested no fluoride, whose gap may be several eV too narrow.", "r²SCAN+U can choose the wrong magnetic order, or give one to a crystal that really has none."], "caution": "The crystal's structure or ground state is in some doubt; see the notes after the results.", "structure": {"cell": {"a": 5.748, "b": 5.791, "c": 7.436, "alpha": 73.98, "beta": 74.02, "gamma": 72.06}, "sites": [["Mn", "1a", 0, 0, 0], ["Mn", "1a", 0.0036, 0.9844, 0.4759], ["Mn", "1a", 0.2966, 0.3056, 0.1489], ["Mn", "1a", 0.3237, 0.311, 0.6683], ["Mn", "1a", 0.6621, 0.6473, 0.8211], ["Mn", "1a", 0.6811, 0.6012, 0.3115], ["O", "1a", 0.22, 0.2327, 0.953], ["O", "1a", 0.975, 0.2965, 0.3162], ["F", "1a", 0.0357, 0.6481, 0.6393], ["F", "1a", 0.0806, 0.0896, 0.6806], ["F", "1a", 0.3006, 0.6809, 0.9925], ["F", "1a", 0.3724, 0.9094, 0.3236], ["F", "1a", 0.4079, 0.3904, 0.3519], ["F", "1a", 0.5809, 0.5278, 0.6117], ["F", "1a", 0.6341, 0.008, 0.6438], ["F", "1a", 0.6572, 0.282, 0.0066], ["F", "1a", 0.7813, 0.7455, 0.021], ["F", "1a", 0.8992, 0.8517, 0.3]], "relaxed_in": "r²SCAN+U (U = 1.7 eV on Mn)", "starting_structure": "a calculated one from the Materials Project"}, "values": {"filled_shells": {"Mn 3d": {"electrons_per_atom": 5.0, "centre_eV": -2.82, "lower_mark_eV": -6.0, "upper_mark_eV": -0.7}, "O 2p": {"electrons_per_atom": 5.1, "centre_eV": -3.19, "lower_mark_eV": -5.6, "upper_mark_eV": -0.8}, "F 2p": {"electrons_per_atom": 5.7, "centre_eV": -5.14, "lower_mark_eV": -6.6, "upper_mark_eV": -3.2}}, "shares_within_0.3_eV_of_the_valence_band_top_percent": {"Mn 3d": 62, "O 2p": 20, "F 2p": 14, "the rest": 4}, "shares_within_0.3_eV_of_the_conduction_band_bottom_percent": {"Mn 3d": 56, "O 2p": 24, "F 2p": 15, "the rest": 6}, "shares_of_the_highest_filled_state_percent": {"Mn 3d": 62, "O 2p": 20, "F 2p": 15, "the rest": 3}, "shares_of_the_lowest_empty_state_percent": {"Mn 3d": 57, "O 2p": 22, "F 2p": 13, "the rest": 8}}, "ground_state": {"method": "r²SCAN+U", "program": "our DFT code", "energy_above_hull_meV_per_atom": 36, "magnetic_order": "antiferromagnetic"}, "notes_on_the_results": {"notes": ["The remaining notes are on the crystal's structure and ground state.", "Another structure of this formula, one from the Materials Project in space group C2/m, lies 15 meV per atom below the crystal.", "The electrons with a U may settle in several states, and this is the lowest that a search found in this cell."]}, "run_times": {"this_property": ["Our DFT code, r²SCAN+U single point with density of states (36 atoms, 90 k-points, 528-point k-mesh for the density of states, spin-polarised): 9.6 min on 16 vCPUs (AMD EPYC)."]}}